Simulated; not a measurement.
{"formula": "ZrS2", "space_group": "C2/m", "property": "spin–orbit splittings at the band edges", "method": {"name": "r²SCAN with spin–orbit coupling", "program": "dft", "known_error": "In our tests on 11 semiconductors with no atom heavier than tellurium, r²SCAN's split-off energies were typically 5% under the measured ones (in Carrier and Wei, arXiv:cond-mat/0403409), while its gaps are usually too narrow, and its spin splittings have had only one test against measurement (Sakano et al., arXiv:1205.3005)."}, "notes": ["The bands, and so the gap, were made self-consistent with spin–orbit coupling, with no atom moved.", "The crystal has an inversion, which with time reversal keeps every level twofold, so no band's spins are split.", "Coordinates of k are in the reciprocal axes of the conventional cell.", "The remaining notes are on the crystal's structure and ground state.", "The gap in r²SCAN is typically 20 to 30% too narrow, by our tests."], "structure": {"cell": {"a": 18.897, "b": 3.716, "c": 5.953, "beta": 90.71}, "sites": [["Zr", "2a", 0, 0, 0], ["Zr", "4i", 0.3349, 0, 0.4908], ["S", "4i", 0.1113, 0, 0.7432], ["S", "4i", 0.219, 0, 0.2685], ["S", "4i", 0.4445, 0, 0.7673]], "relaxed_in": "r²SCAN", "starting_structure": "a calculated one from the Open Quantum Materials Database"}, "values": {"r²SCAN_gap_without_the_coupling_eV": 1.31, "r²SCAN_gap_with_the_coupling_eV": 1.3, "valence_top_at": "near k = (0.35, 0, 0.03)", "conduction_bottom_at": "near k = (0.68, 0, −0.35)", "valence_spin_splitting_meV": 0, "valence_spin_splitting_coefficient_α_eV_Å": 0, "conduction_spin_splitting_meV": 0, "conduction_spin_splitting_coefficient_α_eV_Å": 0}, "measured": ["Measured on ZrS2 (1T, P-3m1): band gap 1.68 eV.", "Measured on ZrS2 (P-3m1): band gap 1.68 eV (n-type).", "Measured on ZrS2 (C6, P-3m1): band gap 1.68 eV (indirect)."], "ground_state": {"method": "r²SCAN", "program": "dft", "energy_above_hull_meV_per_atom": 55, "magnetic_order": "none"}, "notes_on_the_results": {"notes": ["Without the coupling, neither edge is a threefold level that lies clear of the other bands, so no split-off energy is given.", "The remaining notes are on the crystal's structure and ground state.", "The crystal lies 55 meV per atom above another structure of this formula, one from the Materials Project in space group P-3m1."]}, "run_times": {"this_property": ["r²SCAN+SOC single point with band energies (9 atoms, 48 k-points, with a search for the band edges over many further k-points): 14 s on 16 vCPUs (AMD EPYC)."]}}